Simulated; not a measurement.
{"formula": "Ba2CrTaSe6", "space_group": "C2/m", "property": "magnetic ground state among collinear orders", "method": {"name": "r²SCAN+rVV10", "program": "dft", "known_error": "On insulators without a U in our tests, it told rightly whether a magnet has a net moment or is an antiferromagnet in 124 of 135, missed measured ordered moments by 0.4 μB on average, and gave an order to 9 of 22 that really have none. Its competing phases and elements may have used any of our builds. Put on one zero, their energies agreed within 0.13 meV per atom in nine of ten, but about one magnetic run in fifty ended in another state."}, "notes": ["The moments are spins alone, and a site's is that within a sphere whose radius is about 0.4 of its atom's shortest bond.", "A label such as Se4 counts that element's sites, in the structure's order.", "The values with spin–orbit coupling rest on a further run, with no atom moved and the spins started along c. All the others leave it out.", "Without a U, the gap in r²SCAN+rVV10 of a compound with moments on an open d shell can be several times too narrow.", "With spin–orbit coupling a gap in r²SCAN+rVV10 is usually too narrow, so it needn't be nearer the real one than the gap without."], "caution": "Some of these results are doubtful; see the notes after them.", "structure": {"cell": {"a": 12.299, "b": 7.062, "c": 13.034, "beta": 113.48}, "sites": [["Ba", "4i", 0.1271, 0, 0.3665], ["Ba", "4i", 0.2845, 0, 0.877], ["Cr", "4i", 0.4292, 0, 0.2467], ["Ta", "2a", 0, 0, 0], ["Ta", "2d", 0, 0.5, 0.5], ["Se", "4i", 0.2257, 0, 0.0927], ["Se", "4i", 0.3613, 0, 0.6046], ["Se", "8j", 0.0054, 0.2521, 0.8612], ["Se", "8j", 0.1244, 0.2524, 0.6429]], "relaxed_in": "r²SCAN+rVV10", "starting_structure": "a calculated one from the Alexandria database"}, "values": {"magnetic_order": "antiferromagnetic", "kind_of_order_is_decided_in_this_method": true, "net_moment_μB_per_formula_unit": 0.0, "site_moments_μB": {"Cr": [2.8, -2.8], "Se4": [0.04, -0.04], "Se2": [0.03, -0.03]}, "with_spin_orbit": {"sizes_of_spin_moments_μB": {"Cr": 2.8}}, "without_it_on_the_same_k_points": {"sizes_of_spin_moments_μB": {"Cr": 2.8}}, "list_of_orders_from_another_structure_or_filling": [{"order": "spins opposed in all of the Cr–Cr pairs at 5.97 Å, 2/3 at 7.09 Å and 1/3 at 7.22 Å", "energy_meV_per_magnetic_atom": -26}, {"order": "spins opposed in all of the Cr–Cr pairs at 5.97 Å, 2/3 at 7.09 Å and 2/3 at 7.22 Å", "energy_meV_per_magnetic_atom": -26}, {"order": "spins opposed in none of the Cr–Cr pairs at 5.97 Å, 2/3 at 7.09 Å and 2/3 at 7.22 Å", "energy_meV_per_magnetic_atom": -18.3}, {"order": "the ground state's order (spins opposed in all of the Cr–Cr pairs at 5.97 Å, none at 7.09 Å and all at 7.22 Å)", "energy_meV_per_magnetic_atom": -17.3}, {"order": "parallel spins", "energy_meV_per_magnetic_atom": 0}]}, "ground_state": {"method": "r²SCAN+rVV10", "program": "dft", "energy_above_hull_meV_per_atom": 34}, "notes_on_the_results": {"notes": ["By their coarse meshes of k-points, the list's energies can be several meV off.", "The runs in the list of orders had another structure, spin state or filling of the orbitals than the ground state, so their energies don't measure the coupling of its spins.", "The crystal's relaxation began in space group R-3m with 20 atoms in the primitive cell, and didn't keep that symmetry.", "Spins are opposed in all of the Cr–Cr pairs at 6.12 Å and in none at 7.06 Å. The spins form alternating (001) layers, 5.9 to 6.1 Å apart.", "This is the lowest state found from nine collinear starts. The list's distances and energies, per Cr, are from rougher runs with fewer k-points, on the structure to which parallel spins first relaxed. With the two compared states relaxed and with the full k-points, this state lies 8.2 meV per Cr below parallel spins. The order that is lowest in the list ends 1.0 meV per Cr above this one. The list leaves out further states, from −16.5 up. In the list, the state at 0 is a metal.", "Parallel spins gain 143 meV per Cr by a distortion that changes the crystal's symmetry, to which an opposed order led, and the comparison allows for that.", "The ground state's band edges weren't searched for again with spin–orbit coupling, so its gap with that may be too wide."]}}